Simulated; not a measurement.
{"fragment": "Ni(PF3)4", "formula": "NiP4F12", "face": "δ-Ni₂Si(100)", "about": "Part of a network of reactions for the thermal atomic layer deposition of Ni2Si on itself. The slab was cut from the crystal at rev-vdW-DF2's lattice (a = 5.016, b = 3.715, c = 7.040 Å), and is 6.9 Å thick, with its lowest 44% of atoms held and Ni outermost. In rev-vdW-DF2 it had the lowest surface energy, by only 1 to 3%, of 57 endings of 9 low-index faces that aren't polar, each in its smallest cell, at chemical potentials midway between those of the film's equilibria with its two neighbouring solids. In rev-vdW-DF2's tests of this slab with Cl, CO and an adatom, a finer k-mesh than the energies' moved an energy of adsorption by up to 0.007 eV (0.5%), a wider cell (where the site was the same) by 0.009 eV (0.7%), and more held layers by 0.07 eV (5.0%), where the percentages are of those energies' mean size. The film is taken to be this form of the crystal, though it may grow in another, or be amorphous.", "method": "Plane-wave PAW DFT. rev-vdW-DF2 made the structures and vibrations, from starts that learned potentials proposed, and r²SCAN+rVV10, optB88-vdW and RPBE are single points on those structures. optB88-vdW is close kin to rev-vdW-DF2, so their agreement shows little, and RPBE has no dispersion, so it binds large fragments too weakly. A star marks what is adsorbed. Each fragment is alone in its cell on a clean face, where a film that grows is crowded and rough. Energies are electronic, with no zero-point energy unless they say so. The slab is Ni72Si36, with its lowest 48 atoms held, in a cell of 1.57 nm² by 27.5 Å, with a dipole correction. Its k-mesh is 2×2 shifted for structures and 2×2 shifted for energies, which are extrapolated from a Gaussian smearing of 0.2 eV. Each energy had a search for lower electronic states. rev-vdW-DF2's also tested for a magnet, and the other methods have spin only where it found one. Free molecules and solids were relaxed in rev-vdW-DF2 too, in cells and meshes of their own, and each method has one cutoff for them and the slab. Atoms count as bonded within 1.22 times the sum of their covalent radii plus 0.1 Å, and hollows of different stacking aren't told apart. Wavenumbers are with the slab held still, so by the reduced mass the stretch of a bond to one of its atoms is too low, by up to about half where that atom is much the lighter.", "search": "The learned potential PET-MAD relaxed 112 starts, which were made by bringing the free molecule down onto the face, so a form that lies behind a barrier isn't among them. It then tried 96 changes to the lowest. Another learned potential relaxed 144 more starts. DFT relaxed 4 of the proposed structures. Its metal stayed off the slab. ", "known_errors": ["Against 9 binding energies of H, O and small molecules on Ru, Rh and Ir, derived from measurements, the mean absolute error was 0.33 eV (29% of the mean size) in rev-vdW-DF2, 0.49 (43%) in r²SCAN+rVV10, 0.33 (29%) in optB88-vdW and 0.29 (25%) in RPBE. In rev-vdW-DF2, all of them were too strong. RPBE's error is mostly that of NH₃ and two alkanes, which it binds too weakly or not at all. In rev-vdW-DF2, 7 differences between them of over 0.2 eV (0.61 on average) were 25% off, and 100% had the right sign. So rev-vdW-DF2 missed our pass mark (0.2 eV and 25%, with differences under 50% off and 85% right in sign). Trends between faces are barely tested. No measured case had a halogen, a precursor or a large ligand, or was on Mo or a compound.", "In all 26 whole reactions that were checked against tabulated enthalpies (of metal halides, carbonyls and RuO₄), all four methods put the way from the gaseous precursor to the film too far uphill, by a mean 1.6 to 1.9 eV a molecule (47% to 57% of the mean size). Their spread doesn't show this error, and how it's shared among the steps is unknown.", "A random 75 early fragments were searched again, about three times as hard and from another seed. In rev-vdW-DF2 that found a state over 0.1 eV lower (3% of a mean formation energy) in 6 of them, by at most 0.8 eV. The larger ones among them had had about 50 to 65 starts on PET-MAD, where later ones have 112."], "adsorption_energy_eV": {"reaction": "Ni(PF3)4(g) → Ni(PF3)4*", "rev-vdW-DF2": -0.58, "r²SCAN+rVV10": -0.83, "optB88-vdW": -0.8, "RPBE": 0.53, "range": "1.36 eV, 199% of their mean size (0.25 eV without RPBE)", "signs": "differ, but only by RPBE's"}, "formation_energy_eV": {"reaction": "Ni(solid) + 12 HF(g) + 4 PH3(g) → Ni(PF3)4* + 12 H2(g)", "rev-vdW-DF2": -8.09, "r²SCAN+rVV10": -9.06, "optB88-vdW": -8.85, "RPBE": -4.98, "range": "4.08 eV, 53% of their mean size (0.97 eV without RPBE)", "signs": "agree"}, "desorption": {"about": "Whole, by detailed balance with an ideal gas, assuming that every collision sticks with no barrier, on 15 sites a nm². It may react sooner. The adsorbate's atoms vibrate harmonically on a rigid slab, with imaginary modes and those under 50 cm⁻¹ raised to that, which understates the entropy of what is loosely bound.", "°C": [200, 300, 400], "rev-vdW-DF2_zero_point_change_on_adsorbing_eV": 0.01, "free_energy_of_adsorption_at_10_Pa_eV": {"rev-vdW-DF2": [0.77, 1.03, 1.3], "r²SCAN+rVV10": [0.51, 0.78, 1.04], "optB88-vdW": [0.54, 0.81, 1.07]}, "log10_rate_constant_per_s": {"rev-vdW-DF2": [11.8, 12.6, 13.2], "r²SCAN+rVV10": [9.0, 10.4, 11.3], "optB88-vdW": [9.4, 10.7, 11.6], "range": [2.8, 2.2, 1.9]}, "unbound_at_this_structure_or_too_weakly_bound_for_a_rate_in": ["RPBE"]}, "in_rev-vdW-DF2": {"bonded": "no bond to the slab", "bonds_to_the_slab_Å": "none, and the nearest contact is 2.64 Å", "own_bonds_Å": {"Ni1–P3": 2.1, "F2–P3": 1.57, "P3–F4": 1.59, "P3–F5": 1.58, "Ni1–P7": 2.12, "F6–P7": 1.57, "P7–F8": 1.58, "P7–F9": 1.57, "Ni1–P11": 2.11, "F10–P11": 1.58, "P11–F12": 1.57, "P11–F13": 1.57, "Ni1–P15": 2.1, "F14–P15": 1.58, "P15–F16": 1.59, "P15–F17": 1.57}, "bader_charge_e": -0.12, "bader_charges_e": {"Ni1": -0.0, "F2": -0.81, "P3": 2.35, "F4": -0.81, "F5": -0.79, "F6": -0.79, "P7": 2.41, "F8": -0.79, "F9": -0.79, "F10": -0.79, "P11": 2.37, "F12": -0.81, "F13": -0.81, "F14": -0.79, "P15": 2.35, "F16": -0.81, "F17": -0.81}, "work_function_eV": {"clean": 4.96, "with_it": 4.77}, "largest_move_of_a_slab_atom_Å": 0.04, "wavenumbers_cm-1": "11 13 18 21 31 32 36 50 54 54 62 64 68 68 73 150 151 152 184 198 199 201 202 202 297 313 314 329 329 347 350 351 351 365 366 478 478 479 493 766 779 797 801 803 822 823 838 843 847 848 880", "poses_and_their_eV_above_it_on_the_structures_mesh": [["no bond to the slab", 0.0], ["no bond to the slab", 0.04]], "structure_Å": "Ni1 0.00 0.00 3.66; F2 -2.76 -1.05 2.31; P3 -2.05 0.05 3.19; F4 -2.72 1.34 2.55; F5 -3.01 -0.05 4.44; F6 1.37 -0.02 6.54; P7 0.00 0.00 5.77; F8 -0.67 1.21 6.53; F9 -0.71 -1.18 6.53; F10 1.57 2.56 4.47; P11 1.08 1.76 3.20; F12 2.46 1.72 2.44; F13 0.41 2.97 2.45; F14 1.32 -2.71 4.45; P15 0.97 -1.81 3.19; F16 2.42 -1.83 2.54; F17 0.29 -2.94 2.33"}, "doubts": ["Some of these results are doubtful; see the notes after them."], "notes_on_the_results": {"doubts": ["In DFT 2 of its 4 starts didn't stay whole, and the lowest of those became Ni(PF3)* + 3 PF3*, so this minimum may be a high and short-lived one, whose energy is no guide to how strongly the face binds it."]}, "run_times": ["a search for a fragment's poses with the learned potential PET-MAD (125 atoms): 1,335 s on 16 vCPUs (AMD EPYC).", "relaxations with a learned potential, and not DFT (125 atoms): 40 s on one shared H100.", "rev-vdW-DF2 relaxation of a slab, 5 runs (108 to 125 atoms): 70 to 1,412 s each on 16 vCPUs (AMD EPYC, Intel Xeon).", "rev-vdW-DF2 single point on a slab, with a search for lower electronic states, 3 runs (108 to 125 atoms): 66 to 993 s each on 16 vCPUs (AMD EPYC, Intel Xeon).", "r²SCAN+rVV10 single point on a slab, with a search for lower electronic states, 2 runs (108 to 125 atoms): 231 to 386 s each on 16 vCPUs (AMD EPYC).", "optB88-vdW single point on a slab, with a search for lower electronic states, 2 runs (108 to 125 atoms): 66 to 70 s each on 16 vCPUs (AMD EPYC).", "RPBE single point on a slab, with a search for lower electronic states, 2 runs (108 to 125 atoms): 48 to 69 s each on 16 vCPUs (AMD EPYC).", "rev-vdW-DF2 force constants of an adsorbate by finite differences in the DFT code, 3 runs (125 atoms): 975 to 1,029 s each on 16 vCPUs (AMD EPYC)."]}